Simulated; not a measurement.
{"title": "Diffusion of Sn through HfC, by Hf vacancies", "series": ["Guests in HfC, on the Hf site", "Sn in conducting carbides, on a metal's site"], "method": "Plane-wave PAW DFT in our DFT code, in a neutral periodic cell of the ideal crystal, of fixed size, at 0 K, with no zero-point energy or spin–orbit coupling. The learned potentials PET-MAD-S 1.6 and PET-OMat-S 1.0 proposed starting structures, and give none of the values. r²SCAN relaxed them with quicker settings: a 2×2×2 k-mesh, a smearing of 0.2 eV, coarser grids, larger cores for a host's late metals, and plane waves that fade out around 390 eV. r²SCAN's energies are single points at those structures, on a 5×5×5 mesh (interpolated from a coarser one) with that cutoff at 390 eV and a search for lower electronic and magnetic states, and are extrapolated from a smearing of 0.1 eV to none. PBEsol, RPBE and optB86b-vdW gave single points on the coarse mesh, with spin only where r²SCAN has moments and with those structures stretched to each one's own lattice, and take r²SCAN's correction for the mesh.", "search": "As the barrier was high, each potential led a search of its own. In the one that is kept, the potential found 46 forms and tried 175 paths between them. Over both, r²SCAN made 89 relaxations, screened the saddles that could matter by single points, and made 69 climbing-image elastic bands, from bent starts. No saddle's vibrations were calculated. The search allows one vacancy, within 6.0 Å of the guest, and at most one host atom on a wrong site, so it leaves out clusters of vacancies. This is diffusion through the perfect lattice, while in a real film grain boundaries are often much faster.", "definitions": "The migration barrier is the highest saddle of the lowest path found on which the guest can travel without end, over the defect's lowest form. The pair has to travel as a whole, so the vacancy must also get round the guest, or leave it and come back. A binding energy is positive where the two attract. The activation energies are the highest saddle over the lone guest on its site, with and without the cost of making the vacancy, and hold at low temperature while few guests are paired. But where a vacancy costs less than the binding energy, most guests on these sites are paired in equilibrium, so the one with equilibrium vacancies counts from the pair, and equals the migration barrier. Clusters aren't allowed for. A guest that prefers another sort of site has to pay that difference too. A removed host atom goes to a reservoir at either of two limits. Each is where the host meets that pure element (hexagonal close-packed Hf; diamond) or, if that comes first, where the other element's vacancies cost nothing. Each method has its own limits, which are named as in r²SCAN. These are outer bounds, which ignore antisites, the host's other compounds and any that the guest would form. A relaxation volume is by how much the defect would swell a free crystal, and directions are on the conventional cell's three axes.", "known_errors": "Against measurements, the main method's activation energies with equilibrium vacancies, taken at a pure element's chemical potential or midway between the two and not at these records' narrower limits, were 51% off on average (2.25 eV, and at worst 101% too high, for Mo in MoSi₂) for 10 cases in TiC, ZrC, NbC, NiAl, MoSi₂, TiSi₂, CoSi₂ and TiN, and 9 were too high. That misses our mark for the values. The other functionals erred alike. The cell's size and the search's limits explain a part. The rest, which wasn't tested, is probably that real samples are off stoichiometry, and diffuse by clusters of defects or along boundaries. So diffusion in a real film may be many decades faster. The barrier wasn't checked apart from the other terms. In tests, a final mesh 1.6 times as dense moved 9 barriers by 0.01 eV on average (0.4% of their size, and 0.03 eV at most), and 21 vacancies' formation energies by 0.03 eV on average (1.4% of their size, and 0.13 eV at most). Cells of twice the size moved 14 barriers by 0.09 eV on average (3.0% of their size, and 0.39 eV at most), and 12 vacancies' formation energies by 0.07 eV on average (2.3% of their size, and 0.29 eV at most). VASP in our DFT code's place moved 7 barriers by 0.01 eV on average (0.3% of their size, and 0.02 eV at most), and 4 vacancies' formation energies by 0.01 eV on average (0.3% of their size, and 0.02 eV at most). The search can miss a lower path or form. Of 53 routes that a test searched again, twice as hard and with other potentials, 4 ended with a saddle or a resting form over 0.1 eV lower, and 2 with one that much higher, by up to 23% of the barrier. Binding energies are less sure in proportion. The denser mesh moved 7 of them by 0.03 eV on average (9% of their size, and 0.06 eV at most), and the larger cells moved 10 by 0.04 eV (10%, and 0.14 eV at most).", "host": {"name": "HfC", "structure": "rock salt", "space_group": "Fm-3m (225)", "r²SCAN lattice constants, Å": [4.641, 4.641, 4.641], "r²SCAN bulk modulus, GPa": 245, "supercell": "128 sites, at least 13.13 Å from their images", "formation energy, eV per atom": {"r²SCAN": -1.14, "PBEsol": -1.0, "RPBE": -0.97, "optB86b-vdW": -1.05}, "r²SCAN mean Bader charges, e": {"Hf": 2.07, "C": -2.07}, "r²SCAN chemical potentials, in eV from the pure elements'": {"Hf-rich (where C vacancies cost nothing)": {"Hf": -0.84, "C": -1.44}, "C-rich": {"Hf": -2.28, "C": 0.0}}}, "values": {"vacancy's formation energy, eV": {"against pure Hf": {"r²SCAN": 9.13, "PBEsol": 9.01, "RPBE": 8.19, "optB86b-vdW": 9.04}, "Hf-rich (where C vacancies cost nothing)": {"r²SCAN": 8.29, "RPBE": 7.36, "optB86b-vdW": 8.36}, "C-rich": {"r²SCAN": 6.85, "RPBE": 6.24, "optB86b-vdW": 6.94}}, "activation energy with equilibrium vacancies, eV": {"Hf-rich (where C vacancies cost nothing)": {"r²SCAN": 12.48, "PBEsol": 12.4, "RPBE": 11.3, "optB86b-vdW": 12.25}, "C-rich": {"r²SCAN": 11.03, "PBEsol": 11.18, "RPBE": 10.18, "optB86b-vdW": 10.83}}, "the lone vacancy": "It rebuilds itself, which gains 0.72 eV in r²SCAN with the quicker settings. Empty or shared sites: Hf, C. An atom of C lies off the sites, 1.35 Å from an atom of C.", "activation energy at a fixed concentration of vacancies, eV": {"RPBE": 3.94, "optB86b-vdW": 3.88}, "the path's highest hop that moves the guest": {"in which": "the guest moves 2.18 Å", "its top over the lowest pair, eV": {"PBEsol": 2.08, "RPBE": 2.01, "optB86b-vdW": 1.92}}, "directions": "That barrier is for travel in all three dimensions."}, "the lowest form, in r²SCAN": {"form": "The guest is on a site of Hf, 0.15 Å from its centre. Empty or shared sites: C (2.2 Å from the guest), Hf (3.3 Å from the guest). An atom of C (3.6 Å from the guest) lies off the sites, 1.34 Å from an atom of C.", "guest's nearest atoms' distances, Å": {"C": [2.31, 2.36, 2.36, 2.4, 2.6]}, "guest's Bader charge, e": 1.06, "guest's Bader volume, Å³": 18.3, "guest's moment, μB": 0.0, "relaxation volume, Å³": 3.5, "atoms around the guest (x y z from it, Å)": "C 0.00 -2.30 -0.11; C -2.36 0.11 -0.09; C 2.36 0.11 -0.09; C 0.00 0.11 -2.40; C 0.00 2.59 0.22; Hf 0.00 -2.34 2.18; Hf 2.33 -2.25 -0.12; Hf -2.33 -2.25 -0.12; Hf -2.43 0.12 2.18; Hf 2.43 0.13 2.18; Hf 0.00 -2.25 -2.43; Hf 2.31 0.09 -2.42; Hf -2.31 0.09 -2.42; Hf -2.40 2.42 -0.08; Hf 2.40 2.42 -0.08; Hf 0.00 2.41 -2.47"}, "the highest saddle, in r²SCAN": {"on a hop in which": "an atom of Hf moves 3.38 Å and an atom of C moves 1.56 Å", "guest's nearest atoms' distances, Å": {"C": [2.2, 2.34, 2.38, 2.39, 2.57, 2.59]}, "guest's Bader charge, e": 1.18, "guest's Bader volume, Å³": 15.9, "guest's moment, μB": 0.0, "relaxation volume, Å³": 7.4, "atoms around the guest (x y z from it, Å)": "C 0.00 2.20 -0.04; C 0.00 -0.24 -2.33; C -2.37 -0.23 -0.03; C 2.38 -0.23 -0.03; C 0.00 -2.26 1.23; C 0.00 -2.59 -0.03; Hf -2.35 2.12 -0.04; Hf 2.35 2.12 -0.04; Hf 0.00 2.12 -2.36; Hf 0.00 2.21 2.29; Hf -2.32 -0.23 -2.33; Hf 2.32 -0.23 -2.33; Hf -2.54 -0.21 2.25; Hf 2.55 -0.21 2.25; Hf 2.40 -2.54 0.01; Hf -2.40 -2.54 0.01; Hf 0.00 -2.56 -2.37"}, "path": {"about": "Energies here are r²SCAN's with the quicker settings, over form A, which is the lowest with the final ones. These hops can be repeated without end, and each round advances the guest by 1.64 Å along [1 -1 0] on average.", "forms": {"A": {"energy, eV": 0.0, "form": "The guest is on a site of Hf, 0.15 Å from its centre. Empty or shared sites: C (2.2 Å from the guest), Hf (3.3 Å from the guest). An atom of C (3.6 Å from the guest) lies off the sites, 1.34 Å from an atom of C."}, "B": {"energy, eV": 0.21, "form": "The guest is on a site of Hf, 0.13 Å from its centre. Empty or shared sites: C (2.2 Å from the guest), Hf (3.2 Å from the guest). An atom of C (3.4 Å from the guest) lies off the sites, 1.5 Å from an atom of C."}, "C": {"energy, eV": 0.02, "form": "The guest is on a site of Hf, 0.13 Å from its centre. Empty or shared sites: C (2.3 Å from the guest), Hf (3.3 Å from the guest). An atom of C (3.0 Å from the guest) lies off the sites, 1.34 Å from an atom of C."}, "D": {"energy, eV": 3.17, "form": "The guest is on a site of Hf, 0.5 Å from its centre. Empty or shared sites: C (2.6 Å from the guest), Hf (4.9 Å from the guest). An atom of C (2.0 Å from the guest) lies off the sites, 1.39 Å from an atom of C."}, "E": {"energy, eV": 3.23, "form": "The guest is on a site of Hf, 0.55 Å from its centre. Empty or shared sites: C (2.6 Å from the guest), Hf (4.9 Å from the guest). An atom of C (2.0 Å from the guest) lies off the sites, 1.62 Å from an atom of C."}, "F": {"energy, eV": 2.36, "form": "The guest lies off the sites, 0.77 Å from the nearest. Empty or shared sites: Hf (0.8 Å from the guest), C (1.7 Å from the guest), Hf (3.1 Å from the guest). An atom of C (2.0 Å from the guest) lies off the sites, 1.26 Å from an atom of C."}, "G": {"energy, eV": 1.79, "form": "The guest lies off the sites, 0.86 Å from the nearest. Empty or shared sites: Hf (0.9 Å from the guest), C (1.5 Å from the guest), Hf (2.8 Å from the guest). An atom of C (2.2 Å from the guest) lies off the sites, 1.34 Å from an atom of C."}, "H": {"energy, eV": 2.11, "form": "The guest lies off the sites, 0.97 Å from the nearest. Empty or shared sites: Hf (1.0 Å from the guest), C (1.5 Å from the guest), Hf (2.4 Å from the guest). An atom of C (2.1 Å from the guest) lies off the sites, 1.29 Å from an atom of C."}, "I": {"energy, eV": 0.32, "form": "The guest is on a site of Hf, 0.18 Å from its centre. Empty or shared sites: C (2.2 Å from the guest), Hf (3.1 Å from the guest). An atom of C (4.3 Å from the guest) lies off the sites, 1.35 Å from an atom of C."}, "J": {"energy, eV": 0.53, "form": "The guest is on a site of Hf, 0.13 Å from its centre. Empty or shared sites: C (2.2 Å from the guest), Hf (3.2 Å from the guest). An atom of C (4.1 Å from the guest) lies off the sites, 1.52 Å from an atom of C."}, "K": {"energy, eV": 0.4, "form": "The guest is on a site of Hf, 0.11 Å from its centre. Empty or shared sites: C (2.2 Å from the guest), Hf (3.2 Å from the guest). An atom of C (3.9 Å from the guest) lies off the sites, 1.35 Å from an atom of C."}}, "hops": [{"from": "A", "to": "B", "in which": "an atom of C moves 0.72 Å", "top, eV": 0.43}, {"from": "B", "to": "C", "in which": "an atom of C moves 0.66 Å", "top, eV": 0.39}, {"from": "C", "to": "D", "in which": "an atom of Hf moves 3.38 Å and an atom of C moves 1.56 Å", "top, eV": 5.65}, {"from": "D", "to": "E", "in which": "an atom of C moves 0.96 Å", "top, eV": 3.32}, {"from": "E", "to": "D", "in which": "an atom of C moves 0.96 Å", "top, eV": 3.32}, {"from": "D", "to": "C", "in which": "an atom of Hf moves 3.38 Å and an atom of C moves 1.56 Å", "top, eV": 5.65}, {"from": "C", "to": "C", "in which": "an atom of C moves 2.8 Å and an atom of C moves 1.31 Å", "top, eV": 1.39}, {"from": "C", "to": "F", "in which": "an atom of C moves 2.11 Å", "top, eV": 2.6}, {"from": "F", "to": "G", "in which": "an atom of C moves 1.13 Å", "top, eV": 2.6}, {"from": "G", "to": "H", "in which": "an atom of C moves 0.96 Å", "top, eV": 2.56}, {"from": "H", "to": "I", "in which": "the guest moves 2.18 Å", "top, eV": 2.21}, {"from": "I", "to": "J", "in which": "an atom of C moves 0.72 Å", "top, eV": 0.74}, {"from": "J", "to": "K", "in which": "an atom of C moves 0.73 Å", "top, eV": 0.78}, {"from": "K", "to": "B", "in which": "an atom of C moves 0.73 Å", "top, eV": 0.64}, {"from": "B", "to": "A", "in which": "an atom of C moves 0.72 Å", "top, eV": 0.43}]}, "run_times": ["r²SCAN relaxation of the perfect supercell, in our DFT code (128 atoms): 133 s on 16 vCPUs (AMD EPYC).", "r²SCAN single points at the full cutoff, on the fine mesh with a search for lower electronic states, and on the coarse mesh, in our DFT code, 2 runs (127 to 128 atoms): 669 to 695 s each on 32 vCPUs (AMD EPYC).", "single points in PBEsol, RPBE, optB86b-vdW, in our DFT code, 2 runs (127 to 128 atoms): 291 to 339 s each on 8 vCPUs (AMD EPYC, Intel Xeon).", "relaxations of a reference crystal or molecule in each functional, in our DFT code, 8 runs (2 to 8 atoms): 4 to 49 s each on 8 vCPUs (AMD EPYC).", "a search for forms and paths with the learned potential PET-OMat-S 1.0, which only proposes structures (127 atoms): 3,116 s on 8 vCPUs (AMD EPYC).", "a stretch of the search for the lowest path, which is many r²SCAN relaxations and elastic bands, in our DFT code, 2 runs (127 atoms): 1,021 to 1,337 s each on one H100.", "a search for forms and paths with the learned potential PET-MAD-S 1.6, which only proposes structures (127 atoms): 6,565 s on 8 vCPUs (AMD EPYC).", "r²SCAN single points at the full cutoff, on the fine mesh with a search for lower electronic states, and on the coarse mesh, in our DFT code, 5 runs (127 to 128 atoms): 38 to 53 s each on one H100.", "single points in PBEsol, RPBE, optB86b-vdW, in our DFT code, 2 runs (127 to 128 atoms): 11 to 28 s each on one H100.", "a search for single sites' forms with the learned potential PET-OMat-S 1.0, which only proposes structures, 2 runs (127 to 128 atoms): 84 to 692 s each on 4 vCPUs (AMD EPYC).", "r²SCAN relaxations of one site, in our DFT code, 2 runs (127 to 128 atoms): 161 to 1,408 s each on 8 vCPUs (AMD EPYC, Intel Xeon 6975P-C)."]}